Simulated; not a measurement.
{"formula": "Ba2MnScSe5", "space_group": "Cmc2_1", "property": "magnetic ground state among collinear orders", "method": {"name": "r²SCAN+rVV10", "program": "dft", "known_error": "On metals of V to Ni other than oxides and halides in our tests, it told rightly whether a magnet has a net moment or is an antiferromagnet in 82 of 96, made strong magnets' net moments 14% too large on average, and gave moments to 13 of 22 that have no magnetic order. Its competing phases and elements may have used any of our builds. Put on one zero, their energies agreed within 0.13 meV per atom in nine of ten, but about one magnetic run in fifty ended in another state."}, "notes": ["The moments are spins alone, and a site's is that within a sphere whose radius is about 0.4 of its atom's shortest bond.", "A label such as Se1 counts that element's sites, in the structure's order.", "The polarisation is averaged over about 0.1 eV.", "Without a U, r²SCAN+rVV10 can turn an insulating sulfide or selenide with moments into a metal, as r²SCAN did GaV₄S₈ in our tests, though most such metals had no gap in HSE06 either.", "r²SCAN+rVV10 can give a metal moments that are too large, or that the real one lacks, and can choose the wrong order."], "caution": "Some of these results are doubtful; see the notes after them.", "values": {"magnetic_order": "ferromagnetic", "kind_of_order_is_decided_in_this_method": true, "net_moment_μB_per_formula_unit": 4.0, "magnetisation_T": 0.19, "site_moments_μB": {"Mn": 3.82, "Se1": -0.1, "Se5": -0.07}, "spin_polarisation_at_fermi_level_percent": 100, "whole_band_gap_of_the_insulating_spin_eV": 1.94, "list_of_orders": [{"order": "parallel spins", "energy_meV_per_magnetic_atom": 0}, {"order": "spins opposed in none of the Mn–Mn pairs at 4.17 Å, none at 6.88 Å and all at 9.42 Å", "energy_meV_per_magnetic_atom": 9.0}, {"order": "spins opposed in none of the Mn–Mn pairs at 4.17 Å, 1/4 at 6.88 Å and all at 9.42 Å", "energy_meV_per_magnetic_atom": 20}, {"order": "spins opposed in none of the Mn–Mn pairs at 4.17 Å, half at 6.88 Å and none at 9.42 Å", "energy_meV_per_magnetic_atom": 31}, {"order": "spins opposed in all of the Mn–Mn pairs at 4.17 Å, all at 6.88 Å and half at 9.42 Å", "energy_meV_per_magnetic_atom": 82}]}, "structure": {"cell": {"a": 4.166, "b": 18.368, "c": 13.061}, "sites": [["Ba", "4a", 0, 0.129, 0], ["Ba", "4a", 0, 0.1235, 0.3662], ["Mn", "4a", 0, 0.4414, 0.1122], ["Sc", "4a", 0, 0.2027, 0.7006], ["Se", "4a", 0, 0.0451, 0.7104], ["Se", "4a", 0, 0.2999, 0.3339], ["Se", "4a", 0, 0.312, 0.0559], ["Se", "4a", 0, 0.3434, 0.6841], ["Se", "4a", 0, 0.4994, 0.9487]], "relaxed_in": "r²SCAN+rVV10", "starting_structure": "a calculated one from the Alexandria database"}, "ground_state": {"method": "r²SCAN+rVV10", "program": "dft", "energy_above_hull_meV_per_atom": 48}, "notes_on_the_results": {"notes": ["By their coarse meshes of k-points, the list's energies can be several meV off.", "This is the lowest state found from ten collinear starts. The list's distances and energies, per Mn, are from rougher runs with fewer k-points, on the structure relaxed from parallel spins. With the full k-points, and relaxed only where that promised a gain, the best other state lies 6.0 meV per Mn higher. The list leaves out further states, from +33 up.", "It is a half-metal, with its gap in the minority spin."]}}